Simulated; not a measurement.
{"formula": "Bi2Ge2Te5", "space_group": "R3m", "property": "vacancy", "of": {"defect": "Te vacancy", "charge": 0}, "method": {"name": "r²SCAN+rVV10 supercell, relaxed in a fixed cell", "program": "dft", "known_error": "In 25 pure metals the vacancy's energy was 0.3 eV from the measured one on average and up to 1.1 eV off, and five vacancies other than O's in compounds with a gap were 0.2 to 1.1 eV too low; no alloy or metallic compound was checked, and of magnetic compounds only two oxides, whose O vacancies were 0.3 and 0.9 eV too high."}, "notes": ["Only the neutral defect was calculated, though in a crystal with a gap a charged one may cost less.", "An element's sites are numbered in the order in which the structure lists them.", "The values leave out spin–orbit coupling.", "The remaining notes are on the crystal's structure and ground state.", "Without spin–orbit coupling, the gap in r²SCAN+rVV10 of a compound of Pb, Bi or Po can be far wider than the real one, as it is in PbTe and Bi₂Te₃.", "With spin–orbit coupling a gap in r²SCAN+rVV10 is usually too narrow, so it needn't be nearer the real one than the gap without."], "caution": "The crystal's structure or ground state is in some doubt; see the notes after the results.", "values": {"formation_energy_with_its_atom_put_in_its_element_eV": null, "element_as": null, "change_of_net_moment_muB": null}, "structure": {"cell": {"a": 4.264, "c": 54.364}, "sites": [["Bi", "3a", 0, 0, 0], ["Bi", "3a", 0, 0, 0.4108], ["Ge", "3a", 0, 0, 0.1944], ["Ge", "3a", 0, 0, 0.5936], ["Te", "3a", 0, 0, 0.1099], ["Te", "3a", 0, 0, 0.2999], ["Te", "3a", 0, 0, 0.5025], ["Te", "3a", 0, 0, 0.7045], ["Te", "3a", 0, 0, 0.9013]], "relaxed_in": "r²SCAN+rVV10", "starting_structure": "a calculated one from the Alexandria database"}, "ground_state": {"method": "r²SCAN+rVV10", "program": "dft", "energy_above_hull_meV_per_atom": 48, "magnetic_order": "none"}, "notes_on_the_results": {"notes": ["Its energy isn't settled. The electrons or holes that it frees crowd the bands of so small a supercell, which can make its energy far too high. In a supercell of 63 atoms that repeats every 11.3 Å, the calculation gave 0.12 eV for the vacancy on Te2, against trigonal Te (space group P3_121). That is after 1.44 eV was taken off, by an estimate, for electrons or holes that crowd the bands. A lone vacancy's energy in this crystal may be very different, so nothing here counts as a value. A learned potential (PET-OMat) gave DFT its first guess.", "The remaining notes are on the crystal's structure and ground state.", "Another structure of this formula, one from the Materials Project in space group P-3m1, lies 12 meV per atom below the crystal.", "Spin–orbit coupling takes the ground state's density of states at the Fermi level from 0.00 to 0.04 per eV per atom."]}, "run_times": {"this_property": ["The learned potential PET-OMat, relaxations of a supercell with a vacancy (62 atoms, 5 defect positions): 60 s on 16 vCPUs (AMD EPYC).", "r²SCAN+rVV10 relaxation in a fixed cell, 8 runs (8 k-points): from 68 s (63 atoms, 6 steps) to 3.2 min (62 atoms, 8 steps) on 16 vCPUs, summing to 14 min.", "r²SCAN+rVV10 single point, 21 runs: from 36 s (62 atoms, 8 k-points) to 2.0 min (62 atoms, 24 k-points) on 16 vCPUs (AMD EPYC), summing to 29 min.", "r²SCAN+rVV10 single point, 2 runs (9 atoms): 18 s (56 k-points) and 42 s (168 k-points) on 4 vCPUs (AMD EPYC).", "Together these used 12 vCPU-hours.", "Its runs, timed or not, include those on the perfect crystal, but not any shared ones behind its element's energy."]}}